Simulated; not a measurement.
{"formula": "GaS", "space_group": "R3m", "property": "spontaneous polarisation and its reversal", "method": {"name": "r²SCAN+rVV10, by the Berry phase along a path from a relaxed non-polar structure, at 0 K", "program": "The DFT code, with our own scripts for that structure, the path, the branch and the barrier", "known_error": "No measurement tests this route's polarisation, but those of 22 ferroelectric phases were typically 28% from the measured ones in our tests."}, "notes": ["The reference was relaxed with its symmetry held, and is given with its own axes, origin and order of sites.", "References were sought only in the crystal's primitive cell. An antipolar order that needs a larger cell wasn't tried, and could lie far lower, even below the crystal.", "The remaining notes are on the crystal's structure and ground state.", "The gap in r²SCAN+rVV10 is typically 20 to 30% too narrow, by our tests."], "caution": "Some of these results are doubtful; see the notes after them.", "values": {"spontaneous_polarisation_μC_per_cm2": null, "switching_barrier_upper_bound_meV_per_atom": 321, "polar_well_depth_upper_bound_meV_per_atom": 5.4, "ideal_switching_field_upper_bound_MV_per_cm": null, "polarisation_by_this_route_μC_per_cm2": 0, "reference_band_gap_eV": 1.94, "reference_energy_above_the_crystal_meV_per_atom": 5.4, "reference_structure": {"space_group": "R-3m", "cell": {"a": 3.588, "c": 23.261}, "sites": [["Ga", "6c", 0, 0, 0.0523], ["S", "6c", 0, 0, 0.2352]]}}, "structure": {"cell": {"a": 3.58, "c": 23.282}, "sites": [["Ga", "3a", 0, 0, 0], ["Ga", "3a", 0, 0, 0.1047], ["S", "3a", 0, 0, 0.2874], ["S", "3a", 0, 0, 0.484]], "relaxed_in": "r²SCAN+rVV10", "starting_structure": "a calculated one from the Alexandria database"}, "ground_state": {"method": "r²SCAN+rVV10", "program": "dft", "energy_above_hull_meV_per_atom": 0, "magnetic_order": "none"}, "notes_on_the_results": {"notes": ["The polarisation is given as this route's and not as the crystal's, since a path with a barrier of over 300 meV per atom doesn't show that a field could reverse the crystal.", "The polarisation by this route is under 0.3 μC/cm², which the calculation doesn't resolve, and is given as 0. The polarisation by this route is the change from the reference, a non-polar structure halfway to the reversed crystal, on the one branch that the Berry phase follows over 7 points of a path from there to the crystal, which are interpolated and not relaxed. It is the charge that this route carries, and one that moves other atoms, or turns whole molecules, can give another size or the opposite sign.", "The path has a hump, 40% of the way from the crystal to the reference. It may be far smaller or absent on a better path, and another route could be easier. Without the hump, the barrier would be the reference's own height.", "No switching field is given, since the polarisation is under 1 μC/cm².", "The path has a gap at every point that was calculated.", "The search went on to far references, which take a large shear, or a shift of over 1.2 Å for some atom or 0.56 Å as a root mean square, but any that DFT was given couldn't be relaxed, or changed too far as it relaxed."]}, "run_times": {"this_property": ["r²SCAN+rVV10 relaxation, 4 runs (4 atoms): from 7 s (120 k-points, 2 steps) to 26 s (140 k-points, 19 steps) on 4 vCPUs (AMD EPYC), summing to 62 s.", "r²SCAN+rVV10 relaxation, 5 runs (4 atoms): from 7 s (484 k-points, 3 steps) to 33 s (3,078 k-points, 7 steps) on 16 vCPUs, summing to 78 s.", "r²SCAN+rVV10 single point with band energies, 2 runs (4 atoms, 120 k-points): 5 s (bands at 29 k-points) and 7 s (bands at 184 k-points) on 4 vCPUs (AMD EPYC).", "r²SCAN+rVV10 single point with Berry-phase polarisation, 7 runs (4 atoms, 9×9×9 k-mesh): 21 to 45 s each on 4 vCPUs (AMD EPYC), summing to 4.1 min.", "The learned potential PET-OMat, screening of polarisation-switching paths (4 atoms, 2 paths): 11 s on 4 vCPUs (AMD EPYC).", "Together these used 43 vCPU-minutes."]}}